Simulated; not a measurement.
{"formula": "ScMn6Fe6", "space_group": "Immm", "property": "relaxed structure and formation energy", "method": {"name": "r²SCAN", "program": "dft", "known_error": "On magnetic metals in our tests, it missed measured formation enthalpies by 0.08 eV per atom and volumes by 2% on average. Its competing phases and elements may have used any of our builds. Put on one zero, their energies agreed within 0.13 meV per atom in nine of ten, but about one magnetic run in fifty ended in another state."}, "notes": ["A learned potential took the relaxation's first steps, and DFT finished it. No distortion of lower symmetry was looked for, except any that an order of spins or orbitals brings, so the crystal may be unstable against one.", "The hull is built from a list of measured and predicted phases of these elements, in the same method. Most of those were relaxed by a learned potential and then loosely by DFT, which in a few left the potential's cell as it was.", "In our tests the cohesive energies of 22 transition metals missed by 0.4 eV per atom on average, and a compound carries its elements' errors in proportion.", "The states at the Fermi level are averaged over about 0.1 eV.", "A label such as Mn1 counts that element's sites, in the structure's order.", "Our list of phases has no other structure of this formula, so none was compared.", "r²SCAN puts the magnetic metals Cr, Fe and Co too low in energy beside many of their compounds, so one that has been made can seem unstable, most of all where that element is among its competing phases. In our tests, the formation energies of CoSb, Co₂P, Zr₂Co, HfCo₂, FeGe, FeSi and Cr₃Si lay about 0.1 to 0.2 eV per atom above measured ones, but those of Pt's alloys with Cr or Fe (CrPt₃, FePt, FePt₃ and Fe₃Pt) lay about as far below.", "r²SCAN can give a metal moments that are too large, or that the real one lacks, and can choose the wrong order.", "r²SCAN's large moments on Mn made several metals' volumes over 5% too large in our tests."], "caution": "Some of these results are doubtful; see the notes after them.", "values": {"formation_energy_eV_per_atom": 0.046, "energy_above_hull_meV_per_atom": 85, "cohesive_energy_eV_per_atom": 3.91, "band_gap_eV": 0.0, "states_at_fermi_level_per_eV_per_atom": 0.64, "unenhanced_sommerfeld_coefficient_mJ_per_K2_per_mol_of_atoms": 1.51, "density_g_per_cm3": 6.77, "volume_Å3_per_atom": 13.4, "magnetic_order": "antiferromagnetic", "kind_of_order_is_decided_in_this_method": false, "net_moment_μB_per_formula_unit": 0.0, "dimensions_of_bonding": 3, "is_polar": false, "nearest_neighbours_Å": {"Fe–Fe": 2.38, "Mn–Mn": 2.46, "Mn–Fe": 2.5, "Sc–Mn": 2.93}, "neighbours": {"Sc": "8 Mn (4 at 2.93, 2 at 2.97 and 2 at 3.10 Å) and 12 Fe (4 at 3.09 and 8 at 3.25 Å)", "Mn1": "7 Mn (1 at 2.51, 2 at 2.69 and 4 at 2.95 Å), 6 Fe (4 at 2.62 and 2 at 2.67 Å) and 1 Sc at 2.97 Å", "Mn2": "6 Fe (4 at 2.50 and 2 at 2.62 Å), 4 Mn (2 at 2.69 and 2 at 2.80 Å) and 2 Sc at 2.93 Å [distorted icosahedron]", "Mn3": "7 Mn (1 at 2.46, 2 at 2.80 and 4 at 2.95 Å), 6 Fe (4 at 2.60 and 2 at 2.63 Å) and 1 Sc at 3.10 Å", "Fe1": "4 Fe at 2.43 Å, 6 Mn (2 at 2.62, 2 at 2.63 and 2 at 2.67 Å) and 2 Sc at 3.09 Å [distorted icosahedron]", "Fe2": "4 Fe (2 at 2.38 and 2 at 2.43 Å), 6 Mn (2 at 2.50, 2 at 2.60 and 2 at 2.62 Å) and 2 Sc at 3.25 Å [icosahedron]"}, "lowest_mixture_of_other_formulas": [{"formula": "Mn", "share_of_atoms": 0.462}, {"formula": "Sc6Fe23", "space_group": "Fm-3m", "share_of_atoms": 0.372, "formation_energy_eV_per_atom": -0.105, "structure_is_by_analogy": true}, {"formula": "Fe", "share_of_atoms": 0.167}], "energy_above_that_mixture_meV_per_atom": 85}, "structure": {"cell": {"a": 4.75, "b": 8.459, "c": 8.668}, "sites": [["Sc", "2a", 0, 0, 0], ["Mn", "4g", 0, 0.3517, 0], ["Mn", "4h", 0, 0.2973, 0.5], ["Mn", "4i", 0, 0, 0.3582], ["Fe", "4j", 0.5, 0, 0.2283], ["Fe", "8k", 0.25, 0.25, 0.25]], "relaxed_in": "r²SCAN", "before_relaxation": {"source": "a calculated one from the Alexandria database", "space_group": "Immm", "cell": {"a": 4.638, "b": 8.147, "c": 8.251}, "sites": [["Sc", "2a", 0, 0, 0], ["Mn", "4g", 0, 0.3577, 0], ["Mn", "4h", 0, 0.2879, 0.5], ["Mn", "4i", 0, 0, 0.3642], ["Fe", "4j", 0.5, 0, 0.2287], ["Fe", "8k", 0.25, 0.25, 0.25]]}}, "notes_on_the_results": {"notes": ["The formation energy is relative to hcp Sc (ferromagnetic in r²SCAN, unlike the real metal; the moments lower that metal by about 40 meV per Sc atom), antiferromagnetic δ-Mn (lower in r²SCAN than its usual form) and ferromagnetic bcc Fe.", "The magnetic order is undecided, since the lowest states are too close to rank with confidence.", "A non-collinear magnetic order, of which none was calculated, is likely to be lower.", "In its magnetic order, a distortion shifts atoms by up to 0.03 Å, which is averaged out in the structure that is given."]}, "run_times": {"relaxation_and_ground_state": ["The learned potential PET-OMat, first guess at the structure, which DFT may not use (13 atoms): 7 s on 4 vCPUs (AMD EPYC).", "r²SCAN single point, 3 runs (13 atoms, spin-polarised): from 77 s (160 k-points, light settings) to 9.3 min (75 k-points) on 4 vCPUs (Intel Xeon), summing to 13 min.", "r²SCAN single point, 2 runs (26 atoms, 80 k-points, spin-polarised, light settings): 34 to 50 s each on 16 vCPUs (AMD EPYC).", "r²SCAN relaxation, 8 runs (spin-polarised): from 10 s (13 atoms, 256 k-points, 2 steps) to 82 s (13 atoms, 256 k-points, 6 steps) on 16 vCPUs, summing to 6.1 min.", "r²SCAN single point, 42 runs (13 atoms, spin-polarised, light settings): from 33 s (180 k-points) to 90 s (160 k-points) on 4 vCPUs (Intel Xeon), summing to 36 min.", "r²SCAN single point, 47 runs (spin-polarised): from 7 s (13 atoms, 160 k-points, light settings) to 4.6 min (26 atoms, 252 k-points) on 16 vCPUs, summing to 24 min.", "r²SCAN single point with band energies (26 atoms, 252 k-points, bands at 192 k-points, spin-polarised): 2.5 min on 16 vCPUs (Intel Xeon).", "Together these used 12 vCPU-hours."]}}